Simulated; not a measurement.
{"formula": "BaSrIn2", "space_group": "Fm-3m", "property": "orbital make-up of the electronic states", "method": {"name": "r²SCAN, with Löwdin's projections of the states", "program": "our DFT code", "known_error": "In our tests on 61 crystals, our DFT code and VASP agreed within 0.05 eV on a centre and 1 point on a share nine times in ten, but another choice of orbitals often changes a share by 10 to 60% of itself, and typically moves a centre by 0.1 eV, or by 0.3 for an early metal's d and 0.7 for a metal's p."}, "notes": ["Our DFT code projects the states on free atoms' orbitals, made orthogonal by Löwdin's method, and our own script averages over energy, so counts and shares are approximate.", "A shell's centre is the mean energy of the middle 80% of its filled states, over all its element's atoms, and its marks are the means around their 10% and 90% points. Its count includes its share of the bonds, so a formally empty shell has one too.", "Energies are from the Fermi level, and states are counted down to −17 eV. A shell may have gaps between its marks, so its centre is a mean and needn't be a level. Weight in a distant band can pull a mark far out, and the centre too.", "Densities of states are of both spins, and are converged to about 5%, except beside narrow peaks and in dips. Those at the Fermi level are averaged over about 0.1 eV, so beside a steep edge they take in its tail.", "The rest of the states lies in shells that aren't named, such as most elements' outer s, or in no orbital, as between the atoms. Most metals' empty p shells aren't projected on, so their neighbours' counts and shares take in part of that weight.", "The empty d shells of Ba and Sr are projected on for the shares, and not for the counts.", "The d shells of Ba and Sr are wide enough to take in part of the neighbours' states, so their weight at the Fermi level can be too high.", "These states are calculated without spin–orbit coupling, which would split Ba 5p and In 5p."], "caution": "The crystal's structure or ground state is in some doubt; see the notes after the results.", "values": {"filled_shells": {"Ba 5p": {"electrons_per_atom": 5.9, "centre_eV": -13.87, "lower_mark_eV": -14.1, "upper_mark_eV": -13.8}, "In 5s": {"electrons_per_atom": 1.7, "centre_eV": -5.08, "lower_mark_eV": -5.9, "upper_mark_eV": -3.4}, "In 5p": {"electrons_per_atom": 2.6, "centre_eV": -1.11, "lower_mark_eV": -3.6, "upper_mark_eV": -0.3}}, "states_at_the_fermi_level_per_eV_per_atom": 0.57, "mean_states_per_eV_per_atom_in_ranges_from_the_fermi_level": {"−1.5 to 0 eV": 0.81, "−0.3 to 0 eV": 0.49, "0 to 0.3 eV": 0.61, "0 to 1.5 eV": 0.58}, "shares_at_the_fermi_level_percent": {"In 5p": 56, "Sr 4d": 20, "Ba 5d": 15, "In 5s": 4, "the rest": 5}, "states_at_the_fermi_level_per_eV_per_atom_of_its_element": {"Ba 5d": 0.35, "Sr 4d": 0.45, "In 5s": 0.044, "In 5p": 0.64}}, "structure": {"cell": {"a": 8.331}, "sites": [["Ba", "4a", 0, 0, 0], ["Sr", "4b", 0.5, 0.5, 0.5], ["In", "8c", 0.25, 0.25, 0.25]], "relaxed_in": "r²SCAN", "starting_structure": "a calculated one from the Alexandria database"}, "ground_state": {"method": "r²SCAN", "program": "our DFT code", "energy_above_hull_meV_per_atom": 46, "magnetic_order": "none"}, "notes_on_the_results": {"notes": ["Within 1.5 eV of the Fermi level the density of states, per eV and atom and averaged over about 0.1 eV, is highest (1.07) at −1.05 eV. It stays above half of that from −1.58 to −0.23 eV, which reaches beyond those 1.5 eV. Within 1.5 eV of the Fermi level it is lowest (0.44) at −0.10 eV.", "The remaining notes are on the crystal's structure and ground state.", "Another structure of this formula, one from Alexandria in space group P4/mmm, lies 17 meV per atom below the crystal."]}, "run_times": {"this_property": ["Our DFT code, r²SCAN single point with density of states, 2 runs (4 atoms, 8×8×8 k-mesh, 14×14×14 k-mesh for the density of states): 9 to 26 s each on 4 vCPUs.", "Of these, the runs added for the analysis of the shells (methods run: r²SCAN) used 1.7 vCPU-minutes.", "Of these, the runs added for the analysis of the Fermi level (methods run: r²SCAN) used 36 vCPU-seconds.", "A calculation may also rest on runs that weren't added for it."]}}